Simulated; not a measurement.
{"formula": "V5Pt4Ga", "space_group": "P4/mmm", "property": "magnetic moments under pressure", "method": {"name": "r²SCAN, from cells of slightly less and more volume with the shape and atoms relaxed, at 0 K", "program": "dft", "known_error": "In our tests of r²SCAN on three strongly magnetic metals, the net moment's fall with pressure was within 12% of the measured one in two of them, but three times too small in YFe₂, and in 29 crystals whose d ln m/d ln V was 1 or more, another meta-GGA found no magnetic order in half, and typically differed by a factor of two in the rest."}, "notes": ["r²SCAN can give V, Cr or Mn moments that are too large, or that the real metal lacks, and may then make it far too soft. In one test, on ten metals in which a third or more of the atoms were of those elements and had at least 1 μB, three bulk moduli were 24 to 43% below the measured ones, and the rest within 18%.", "The values leave out spin–orbit coupling.", "The remaining notes are on the crystal's structure and ground state.", "r²SCAN can give a metal moments that are too large, or that the real one lacks, and can choose the wrong order.", "r²SCAN's large moments on V made several metals' volumes over 5% too large in our tests."], "structure": {"cell": {"a": 2.711, "c": 19.384}, "sites": [["V", "1a", 0, 0, 0], ["V", "2g", 0, 0, 0.2], ["V", "2g", 0, 0, 0.4001], ["Pt", "2h", 0.5, 0.5, 0.0999], ["Pt", "2h", 0.5, 0.5, 0.2981], ["Ga", "1d", 0.5, 0.5, 0.5]], "relaxed_in": "r²SCAN", "starting_structure": "a calculated one from the Alexandria database"}, "values": {"log_moment_slope_with_log_volume": 3.21, "hydrostatic_bulk_modulus_GPa": 195}, "ground_state": {"method": "r²SCAN", "program": "dft", "energy_above_hull_meV_per_atom": 39, "magnetic_order": "antiferromagnetic"}, "notes_on_the_results": {"notes": ["With 2% less and more volume (steps of 0.02 in ln V), and the shape and atoms relaxed, in the same magnetic order, the pressure changes by +4.10 and −3.69 GPa, which is a bulk modulus of 195 GPa. Each 1% of volume changes a by 0.35% and c by 0.30%.", "The integral of the spin density's size, which is 0.74 μB per atom, changes by −6.48% when squeezed and by +6.37% when stretched, so d ln m/d ln V is 3.21."]}, "run_times": {"this_property": ["r²SCAN relaxation in a fixed cell, 5 runs (20 atoms, 324 k-points, spin-polarised): from 28 s (2 steps) to 46 s (3 steps) on 16 vCPUs, summing to 2.9 min."]}}